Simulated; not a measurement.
{"material": "Pd₃Sn on AlGaSb₂(001)", "family": "metallic compounds on III–V and II–VI semiconductors", "design": {"semiconductor": "AlGaSb2", "face": "(001)", "contact": "Pd3Sn"}, "name": "Pd₃Sn on AlGaSb₂(001)", "semiconductor": "AlGaSb2", "semiconductor_face": "(001)", "contact": "Pd3Sn", "contact_structure": "relaxed from COD 9004160", "contact_space_group": "Pm-3m", "spin": "none, so any magnetic order is left out", "terminating_element": null, "segregated_element": null, "method": "Periodic cells of alternating semiconductor and contact, each with two interfaces and its own orientation of the contact, which takes the strain. The learned potential PET-MAD chose each cell's endings and arrangement. Our DFT code then relaxed all but the semiconductor's middle in r²SCAN (PAW, 480 eV). A barrier joins r²SCAN's Fermi level to the bulk's HSE06 band edges through the electrostatic potential in that middle, with spin–orbit coupling in the valence edge. It and the interface energy are means of the cell's two interfaces. The interface energy is against the bulk semiconductor and the strained contact, whose strain energy is the learned potential's, at the chemical potentials given, which are in the middle of any range that is left free, and against the pure element for any added atoms. That with no reservoir has each cell at the potentials that favour it least, of those that the two crystals allow with the difference between the two mixed elements held as given. A relaxation has settled once its forces are under 0.12 eV/Å and the next step promises under 0.03 eV, or once they are under 0.35 eV/Å and two steps have gained under 0.03 eV.", "check_against_measurements": {"summary": "This method failed its comparison with measurements on such contacts. Against 47 published barriers of cleanly laid contacts on III–V crystals, nearly all pure metals and two on an antimony-covered face, it was 0.30 eV off (root mean square), and 0.19 eV too low on average. The difference between two contacts on one crystal was 0.22 eV off, which is worse than the 0.17 eV of predicting none, though the difference between two semiconductors under one metal did beat that. These compounds, the ordered alloys and interface energies are unchecked. So these values are this method's, and aren't known to be a real contact's.", "properties": {}}, "notes": ["every interface is clean and at 0 K; the search lets the outer 3 to 4 Å of each crystal mix, which for a reactive metal can take up most or all of the contact, as that may be only 11 Å thick", "the search is short and can miss the lowest arrangement, and the barriers have no image lowering or band bending", "the k-mesh is shifted to leave out the zone's centre, so states at a band's very edge aren't sampled; a negative barrier means that the Fermi level lies in the band, and its size is rough", "VASP supplied the band edges' small steps from the k-mesh to the true extrema, and the spin–orbit shift", "the two mixed elements' chemical potentials differ as the energies of formation of AlSb and GaSb do, or as nearly as the contact allows", "AlGaSb₂ is an ordered crystal, which stands for the alloy with equal parts", "a parent compound's calculated gap is 0.2 to 0.4 eV too narrow, so this crystal's is probably narrower than the real alloy's"], "caution": "Some of these results are doubtful; see the notes after them.", "electron_barrier_eV": 0.57, "hole_barrier_eV": 0.28, "hse06_band_gap_eV": 0.85, "interface_energy_J_per_m2": 0.08, "interface_energy_with_no_reservoir_J_per_m2": 0.54, "values_are": "means over the cells", "cells_without_a_result": 0, "barrier_standard_error_eV": 0.14, "barrier_standard_error_is": "from the 0.14 eV by which such a contact's cells usually scatter", "chemical_potentials_against_the_elements_eV": {"Al": -0.3, "Ga": -0.23, "Sb": -0.23, "Pd": -0.36, "Sn": -1.08}, "cells": [{"contact_face": "(100)", "contact_strains_percent": [-2.6, -2.6], "area_angstrom2": 76.0, "formula": "Al20Ga17Pd54Sb32Sn15", "electron_barrier_eV": 0.57, "hole_barrier_eV": 0.28, "interface_energy_J_per_m2": 0.08, "depth_of_the_deepest_atom_whose_bonding_differs_from_the_bulks_angstrom": 4.6, "k_mesh": [4, 4, 1], "largest_force_eV_per_angstrom": 0.072, "relaxation_settled": true, "thickest_mixed_layer_angstrom": 4.6, "contact_atoms": 69, "contact_atoms_over_3.6_angstrom_from_the_semiconductors": 30, "structure_from_the_learned_potential": {"lattice_angstrom": [[8.716, 0.0, 0.0], [0.0, 8.716, 0.0], [-2.58, 0.205, 39.689]], "species": ["Sn", "Sn", "Sn", "Sn", "Sn", "Pd", "Pd", "Pd", "Pd", "Pd", "Pd", "Pd", "Pd", "Pd", "Al", "Al", "Al", "Al", "Pd", "Pd", "Pd", "Pd", "Sb", "Sb", "Sb", "Sb", "Ga", "Ga", "Ga", "Ga", "Sb", "Sb", "Sb", "Sb", "Al", "Al", "Al", "Al", "Sb", "Sb", "Sb", "Sb", "Ga", "Ga", "Ga", "Ga", "Sb", "Sb", "Sb", "Sb", "Al", "Al", "Al", "Al", "Sb", "Sb", "Sb", "Sb", "Ga", "Ga", "Ga", "Ga", "Sb", "Sb", "Sb", "Sb", "Al", "Al", "Al", "Al", "Sb", "Sb", "Sb", "Sb", "Ga", "Ga", "Pd", "Ga", "Ga", "Pd", "Sb", "Sb", "Sb", "Pd", "Pd", "Ga", "Pd", "Pd", "Pd", "Pd", "Al", "Sb", "Pd", "Al", "Pd", "Pd", "Al", "Al", "Pd", "Pd", "Pd", "Pd", "Pd", "Sn", "Sn", "Sn", "Sn", "Sn", "Pd", "Pd", "Pd", "Pd", "Pd", "Pd", "Pd", "Pd", "Pd", "Pd", "Sn", "Sn", "Sn", "Sn", "Sn", "Pd", "Pd", "Pd", "Pd", "Pd", "Pd", "Pd", "Pd", "Pd", "Pd", "Pd", "Pd", "Pd", "Pd", "Pd"], "cartesian_positions_angstrom": [[1.326, 7.949, -14.117], [3.0, 4.754, -14.138], [8.257, 2.852, -14.127], [4.698, 1.0, -14.093], [6.413, 6.326, -13.813], [5.627, 3.605, -13.904], [7.329, 0.268, -13.819], [2.191, 2.073, -13.667], [0.409, 5.298, -13.134], [4.533, 7.936, -12.052], [4.391, 5.059, -11.912], [0.15, 7.911, -11.811], [0.146, 1.954, -11.724], [4.334, 2.157, -11.702], [6.626, 3.848, -11.625], [2.183, 3.745, -11.591], [2.347, 0.466, -11.553], [6.634, 0.371, -11.388], [6.694, 6.398, -10.974], [2.237, 6.425, -10.928], [0.052, 4.41, -10.409], [6.777, 2.21, -9.838], [4.447, 6.479, -9.483], [0.102, 6.797, -9.369], [0.753, 2.115, -9.147], [4.201, 2.15, -9.116], [-0.016, 0.061, -7.609], [0.012, 4.44, -7.752], [4.35, -0.119, -7.748], [4.352, 4.413, -7.712], [6.537, 8.716, -6.152], [6.537, 4.358, -6.152], [2.179, 0.0, -6.152], [2.179, 4.358, -6.152], [6.537, 6.537, -4.608], [6.537, 2.179, -4.608], [2.179, 6.537, -4.608], [2.179, 2.179, -4.608], [8.716, 6.537, -3.064], [0.0, 2.179, -3.064], [4.358, 6.537, -3.064], [4.358, 2.179, -3.064], [0.0, 0.0, -1.532], [0.0, 4.358, -1.532], [4.358, 0.0, -1.532], [4.358, 4.358, -1.532], [6.537, 8.716, 0.0], [6.537, 4.358, 0.0], [2.179, 0.0, 0.0], [2.179, 4.358, 0.0], [6.537, 6.537, 1.544], [6.537, 2.179, 1.544], [2.179, 6.537, 1.544], [2.179, 2.179, 1.544], [8.716, 6.537, 3.088], [0.0, 2.179, 3.088], [4.358, 6.537, 3.088], [4.358, 2.179, 3.088], [0.0, 0.0, 4.62], [0.0, 4.358, 4.62], [4.358, 0.0, 4.62], [4.358, 4.358, 4.62], [6.537, 8.716, 6.152], [6.537, 4.358, 6.152], [2.179, 0.0, 6.152], [2.179, 4.358, 6.152], [6.582, 6.534, 7.689], [6.554, 2.186, 7.711], [2.183, 6.518, 7.674], [2.155, 2.192, 7.696], [4.341, 2.324, 9.212], [0.036, 6.467, 9.242], [4.382, 6.483, 9.217], [8.711, 2.19, 9.289], [4.158, 0.034, 10.589], [0.535, 8.677, 10.689], [3.618, 4.41, 10.769], [8.417, 4.336, 10.96], [5.883, 4.782, 11.354], [2.413, 8.634, 12.282], [2.574, 2.536, 12.348], [2.012, 5.989, 12.457], [7.218, 8.21, 12.499], [4.592, 6.713, 12.807], [5.049, 0.912, 12.881], [6.931, 2.761, 12.931], [7.133, 5.708, 13.314], [0.51, 3.918, 13.381], [4.66, 3.754, 13.559], [0.641, 7.952, 14.309], [3.667, 8.132, 14.757], [0.164, 1.728, 14.95], [2.888, 1.734, 14.92], [5.262, 5.636, 15.074], [2.648, 5.875, 15.064], [6.398, 7.977, 15.073], [5.414, 1.792, 15.152], [8.464, 5.97, 15.374], [7.012, 3.733, 15.41], [4.659, 0.382, 17.062], [1.138, 7.261, 17.166], [6.548, 5.78, 17.275], [8.318, 2.191, 17.487], [3.794, 6.401, 17.533], [7.346, 8.355, 17.568], [2.191, 1.339, 17.558], [0.522, 4.682, 17.698], [5.661, 3.1, 17.669], [2.16, 5.659, 19.58], [7.388, 3.927, 19.601], [3.921, 2.148, 19.486], [0.438, 0.392, 19.486], [5.615, 7.398, 19.468], [1.331, 3.015, 19.61], [6.509, 1.292, 19.559], [3.031, 8.252, 19.41], [8.253, 6.53, 19.55], [4.756, 4.79, 19.498], [0.433, 4.783, 21.621], [5.654, 3.03, 21.646], [2.18, 1.282, 21.608], [7.367, 8.253, 21.586], [3.901, 6.532, 21.616], [3.086, 3.907, 21.627], [8.267, 2.131, 21.618], [4.76, 0.382, 21.601], [1.32, 7.447, 21.605], [6.466, 5.661, 21.615], [2.178, 5.661, 23.685], [7.396, 3.924, 23.699], [3.905, 2.134, 23.655], [0.415, 0.417, 23.718], [5.627, 7.37, 23.779], [1.275, 3.032, 23.666], [6.537, 1.273, 23.679], [3.04, 8.224, 23.752], [8.253, 6.535, 23.611], [4.776, 4.819, 23.772]]}, "structure_relaxed_in_r2scan": {"lattice_angstrom": [[8.716, 0.0, 0.0], [0.0, 8.716, 0.0], [-2.59, 0.204, 39.658]], "species": ["Sn", "Sn", "Sn", "Sn", "Sn", "Pd", "Pd", "Pd", "Pd", "Pd", "Pd", "Pd", "Pd", "Pd", "Al", "Al", "Al", "Al", "Pd", "Pd", "Pd", "Pd", "Sb", "Sb", "Sb", "Sb", "Ga", "Ga", "Ga", "Ga", "Sb", "Sb", "Sb", "Sb", "Al", "Al", "Al", "Al", "Sb", "Sb", "Sb", "Sb", "Ga", "Ga", "Ga", "Ga", "Sb", "Sb", "Sb", "Sb", "Al", "Al", "Al", "Al", "Sb", "Sb", "Sb", "Sb", "Ga", "Ga", "Ga", "Ga", "Sb", "Sb", "Sb", "Sb", "Al", "Al", "Al", "Al", "Sb", "Sb", "Sb", "Sb", "Ga", "Ga", "Pd", "Ga", "Ga", "Pd", "Sb", "Sb", "Sb", "Pd", "Pd", "Ga", "Pd", "Pd", "Pd", "Pd", "Al", "Sb", "Pd", "Al", "Pd", "Pd", "Al", "Al", "Pd", "Pd", "Pd", "Pd", "Pd", "Sn", "Sn", "Sn", "Sn", "Sn", "Pd", "Pd", "Pd", "Pd", "Pd", "Pd", "Pd", "Pd", "Pd", "Pd", "Sn", "Sn", "Sn", "Sn", "Sn", "Pd", "Pd", "Pd", "Pd", "Pd", "Pd", "Pd", "Pd", "Pd", "Pd", "Pd", "Pd", "Pd", "Pd", "Pd"], "cartesian_positions_angstrom": [[1.348, 7.954, -14.099], [2.99, 4.744, -14.124], [8.252, 2.855, -14.119], [4.721, 0.994, -14.071], [6.415, 6.327, -13.822], [5.634, 3.636, -13.923], [7.352, 0.233, -13.83], [2.206, 2.073, -13.735], [0.384, 5.325, -13.164], [4.495, 7.966, -12.001], [4.412, 5.098, -11.928], [0.162, 7.895, -11.789], [0.178, 1.941, -11.759], [4.304, 2.182, -11.708], [6.589, 3.876, -11.617], [2.2, 3.745, -11.56], [2.336, 0.503, -11.528], [6.653, 0.343, -11.392], [6.691, 6.424, -10.95], [2.218, 6.368, -10.922], [0.028, 4.392, -10.445], [6.761, 2.203, -9.887], [4.427, 6.467, -9.475], [0.1, 6.765, -9.331], [0.669, 2.125, -9.126], [4.225, 2.147, -9.114], [-0.014, 0.05, -7.604], [0.009, 4.441, -7.748], [4.35, -0.125, -7.754], [4.353, 4.408, -7.71], [6.537, 8.716, -6.152], [6.537, 4.358, -6.152], [2.179, 0.0, -6.152], [2.179, 4.358, -6.152], [6.537, 6.537, -4.608], [6.537, 2.179, -4.608], [2.179, 6.537, -4.608], [2.179, 2.179, -4.608], [8.716, 6.537, -3.064], [0.0, 2.179, -3.064], [4.358, 6.537, -3.064], [4.358, 2.179, -3.064], [0.0, 0.0, -1.532], [0.0, 4.358, -1.532], [4.358, 0.0, -1.532], [4.358, 4.358, -1.532], [6.537, 8.716, 0.0], [6.537, 4.358, 0.0], [2.179, 0.0, 0.0], [2.179, 4.358, 0.0], [6.537, 6.537, 1.544], [6.537, 2.179, 1.544], [2.179, 6.537, 1.544], [2.179, 2.179, 1.544], [8.716, 6.537, 3.088], [0.0, 2.179, 3.088], [4.358, 6.537, 3.088], [4.358, 2.179, 3.088], [0.0, 0.0, 4.62], [0.0, 4.358, 4.62], [4.358, 0.0, 4.62], [4.358, 4.358, 4.62], [6.537, 8.716, 6.152], [6.537, 4.358, 6.152], [2.179, 0.0, 6.152], [2.179, 4.358, 6.152], [6.562, 6.535, 7.695], [6.53, 2.183, 7.709], [2.158, 6.516, 7.689], [2.172, 2.19, 7.698], [4.342, 2.32, 9.243], [0.003, 6.482, 9.272], [4.361, 6.507, 9.21], [8.709, 2.194, 9.261], [4.165, 0.025, 10.623], [0.552, 8.703, 10.685], [3.6, 4.439, 10.756], [8.377, 4.312, 10.935], [5.844, 4.792, 11.466], [2.408, 8.634, 12.306], [2.565, 2.552, 12.392], [2.022, 5.992, 12.442], [7.267, 8.268, 12.563], [4.574, 6.704, 12.849], [5.059, 0.909, 12.919], [6.898, 2.784, 12.937], [7.142, 5.76, 13.364], [0.501, 3.948, 13.371], [4.61, 3.765, 13.623], [0.686, 8.002, 14.396], [3.689, 8.117, 14.787], [0.174, 1.784, 14.932], [2.894, 1.685, 14.933], [5.269, 5.651, 15.103], [2.629, 5.893, 15.068], [6.394, 7.988, 15.109], [5.406, 1.799, 15.176], [8.521, 5.966, 15.373], [7.001, 3.752, 15.404], [4.684, 0.408, 17.12], [1.179, 7.252, 17.237], [6.536, 5.774, 17.319], [8.332, 2.187, 17.494], [3.79, 6.404, 17.533], [7.361, 8.338, 17.582], [2.201, 1.334, 17.565], [0.481, 4.694, 17.728], [5.678, 3.097, 17.689], [2.159, 5.645, 19.586], [7.395, 3.926, 19.607], [3.934, 2.128, 19.483], [0.447, 0.388, 19.465], [5.622, 7.408, 19.46], [1.337, 3.005, 19.598], [6.518, 1.295, 19.553], [3.034, 8.236, 19.419], [8.262, 6.537, 19.566], [4.763, 4.795, 19.486], [0.433, 4.778, 21.629], [5.662, 3.028, 21.647], [2.186, 1.274, 21.604], [7.376, 8.252, 21.585], [3.9, 6.526, 21.617], [3.096, 3.889, 21.604], [8.271, 2.115, 21.597], [4.776, 0.374, 21.591], [1.322, 7.447, 21.597], [6.463, 5.665, 21.586], [2.178, 5.651, 23.666], [7.392, 3.918, 23.67], [3.914, 2.132, 23.656], [0.437, 0.403, 23.705], [5.65, 7.364, 23.757], [1.285, 3.028, 23.65], [6.548, 1.267, 23.685], [3.067, 8.213, 23.744], [8.254, 6.522, 23.605], [4.778, 4.826, 23.746]]}}], "notes_on_the_results": {"notes": ["in its cell the two crystals have mixed, so the interface isn't abrupt: the barrier there is that of the mixed layer found, and not of the contact's own crystal and face, and the interface energy includes the heat of that reaction, as far as this thin cell and short search let it go", "the search could add or remove atoms at the chemical potentials given, as if from a reservoir, and the interface energy includes what that gained; had the two crystals been their only source, with pure elements left over or the alloy's proportions shifted, the same cells would give 0.54 J/m², or less if those elements reacted in turn", "along (001) this ordered alloy is a stack of pure planes, and the search tried only three of each face's four endings, so which parent compound's layer meets the contact, and a surplus of up to a plane, may come from that limit or from only a slight preference"]}, "run_times": ["structure search with the learned potential PET-MAD (138 atoms): 780 s on 16 vCPUs (AMD EPYC).", "r²SCAN relaxation in our DFT code (138 atoms): 268 s on 16 vCPUs (Intel Xeon).", "r²SCAN single point in our DFT code (138 atoms): 501 s on 60 vCPUs (Intel Xeon)."]}